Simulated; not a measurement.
{"formula": "La2InGaSe5", "space_group": "Cmc2_1", "property": "electric field gradients and quadrupole couplings", "method": {"name": "r²SCAN+rVV10", "program": "dft", "known_error": "In our tests on 74 crystals, 83 quadrupole couplings of various elements lay typically 10% from the measured ones, and within 25% four times in five, though small ones can be far off."}, "notes": ["The gradients are for atoms at rest. Vzz is the tensor's principal value of largest size. A coupling is the size of eQVzz/h, for the isotope's tabulated quadrupole moment Q (Stone, IAEA, INDC(NDS)-0833, 2021). A site's number counts its element's sites in the structure's order.", "Spin–orbit coupling is left out, which can move the gradients at and beside In. In our tests it moved some heavy elements' by next to nothing, and Bi's in Bi₂Se₃ by over half."], "caution": "Some of these results are doubtful; see the notes after them.", "values": {"sites": {"La1": {"Vzz_1e21_V_per_m2": 9.35, "asymmetry": 0.78, "isotope": "139La", "quadrupole_coupling_size_MHz": 46.6, "highest_NQR_line_MHz": 9.33}, "La2": {"Vzz_1e21_V_per_m2": 11.6, "asymmetry": 0.78, "isotope": "139La", "quadrupole_coupling_size_MHz": 57.6, "highest_NQR_line_MHz": 11.5}, "In": {"Vzz_1e21_V_per_m2": 4.15, "asymmetry": 0.65, "isotope": "115In", "quadrupole_coupling_size_MHz": 77.4, "highest_NQR_line_MHz": 12.5}, "Ga": {"Vzz_1e21_V_per_m2": -3.25, "asymmetry": 0.35, "Vzz_axis": "towards a neighbouring Se", "isotope": "69Ga", "quadrupole_coupling_size_MHz": 13.4, "highest_NQR_line_MHz": 6.86}, "Se1": {"Vzz_1e21_V_per_m2": -22.7, "asymmetry": 0.86}, "Se2": {"Vzz_1e21_V_per_m2": 5.58, "asymmetry": 0.33}, "Se3": {"Vzz_1e21_V_per_m2": 19.9, "asymmetry": 0.22}, "Se4": {"Vzz_1e21_V_per_m2": -1.48, "asymmetry": 0.16}, "Se5": {"Vzz_1e21_V_per_m2": 14.0, "asymmetry": 0.14}}}, "structure": {"cell": {"a": 4.035, "b": 21.057, "c": 11.903}, "sites": [["La", "4a", 0, 0.0896, 0], ["La", "4a", 0, 0.1198, 0.3717], ["In", "4a", 0, 0.2229, 0.6643], ["Ga", "4a", 0, 0.4365, 0.2388], ["Se", "4a", 0, 0.048, 0.6239], ["Se", "4a", 0, 0.3, 0.9764], ["Se", "4a", 0, 0.3425, 0.3497], ["Se", "4a", 0, 0.3756, 0.6737], ["Se", "4a", 0, 0.4919, 0.8998]], "relaxed_in": "r²SCAN+rVV10", "starting_structure": "a calculated one from the Alexandria database"}, "ground_state": {"method": "r²SCAN+rVV10", "program": "dft", "energy_above_hull_meV_per_atom": 115, "magnetic_order": "none"}, "notes_on_the_results": {"notes": ["By Löwdin's projections, Ga's p orbital along the axis of Vzz holds 0.60 electrons, and the two across it 0.58 each on average. These counts move charge from anions to cations, so they compare only between sites with like neighbours, and to about 0.03 electron. In our tests an imbalance of under 0.2 electron followed the gradient poorly.", "Where the asymmetry is near 1, Vzz's sign and axis say little.", "The remaining notes are on the crystal's structure and ground state.", "At its size, the gap in r²SCAN+rVV10 is typically 20 to 40% too narrow, by our tests, and can be under half the real one."]}, "run_times": {"this_property": ["r²SCAN+rVV10 single point with electric field gradients (18 atoms, 80 k-points): 31 s on 16 vCPUs (AMD EPYC).", "r²SCAN+rVV10 single point (18 atoms, 80 k-points): 38 s on 16 vCPUs (AMD EPYC).", "Together these used 18 vCPU-minutes."]}}